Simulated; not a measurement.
{"material": "amorphous Ge₃₇In₅Te₅₈", "family": "infrared chalcogenide glasses", "design": {"base": "Te", "second": "Ge", "second_percent": 37, "third": "In", "third_percent": 5, "fourth": null, "fourth_percent": 0}, "nominal_atomic_percent": {"Ge": 37.0, "In": 5.0, "Te": 58.0}, "method": "One cell of this glass, which learned potentials quenched from the melt and DFT then relaxed. One cell's values scatter about the glass's. The melts were cooled under a load, which was chosen to bring six trial glasses near their measured densities. So fast a quench leaves more disorder than a real glass has, and the composition may really crystallise or unmix. VASP then calculated the cells in r²SCAN+rVV10 at one k-point, without spin. A cell counts as relaxed if no force is over 0.15 eV/Å. A learned potential proposes how the ions follow a strain or a field, and directions in which it slides are pinned. That can leave one cell's modulus a fifth too high. The moduli are Voigt's averages, an upper bound. Neighbours are counted within 0.4 Å of the sum of their covalent radii but not across four-membered rings, and their means are over the atoms. The mean bond length averages each kind of bond's median. The formation energy is from the elements' crystals and molecules, whose runs had their own cutoff and k-meshes, with no correction. The electrons' responses are plain r²SCAN's. The spectrum is of independent electrons on a finer mesh, with the empty bands raised by HSE06's shift. Tauc's line is fitted where α is 100,000 to 400,000 per cm. The index is at 1550 nm, from that spectrum alone. The index leaves out the defects' absorption, below the Tauc gap or under 0.25 eV in r²SCAN. A nearly gapless cell's index can be a fifth from the others'.", "check_against_measurements": {"summary": "Against measurements on chalcogenide films and glasses, this method's mean error, and its root-mean-square error in a change, were: density 3% low and 4% (32 cases, and 1 with no value); Young's modulus 14% low and 20% (32 cases); index 7% high and 11% (18 cases); dielectric constant κ 4% high and 24% (8 cases, and 2 with no value); Tauc gap 22% low and 29% (27 cases). Over amorphous materials of all sorts, they were 1% high and 2% for 50 bond lengths, and 1% high and 13% for 53 coordination numbers. Between like materials the Tauc gap did no better than predicting no change. There were too few cases to judge dielectric constant κ. No formation energy or thermal conductivity was compared.", "properties": {"density": {"bar": "met", "least_change_taken_as_resolved": "10%"}, "Young's modulus": {"bar": "missed, with an error in a change of 20%, against a bar of 13% and 44% for predicting no change", "least_change_taken_as_resolved": "22%"}, "refractive index": {"bar": "missed, with an error in a change of 11%, against a bar of 3.5% and 22% for predicting no change", "least_change_taken_as_resolved": "13%"}, "mean bond length": {"bar": "missed, with an error in a change of 2.7% among films, against a bar of 2% and 22% for predicting no change", "least_change_taken_as_resolved": "4%"}, "mean coordination number": {"bar": "missed, with an error in a change of 13% (15% among films), against a bar of 10% and 69% for predicting no change", "least_change_taken_as_resolved": "17%"}}, "failed": {"Tauc gap, between like materials": "an error in a change of 29%, against a bar of 9% and 24% for predicting no change"}}, "atoms_in_the_cell": {"Ge": 37, "In": 6, "Te": 58}, "density_g_per_cm3": 5.446, "youngs_modulus_gpa": 23.642, "mean_coordination": 2.97, "mean_bond_length_angstrom": 2.73, "formation_energy_ev_per_atom": -0.0, "bulk_modulus_gpa": 19.419, "shear_modulus_gpa": 9.113, "failures": [], "structure_from_the_learned_potential": {"cubic_cell_side_angstrom": 14.745, "positions_angstrom": {"Ge": [[2.015, 5.623, 11.05], [3.017, 12.698, 4.507], [5.999, 13.186, 7.615], [4.893, 1.444, 2.911], [5.459, 0.133, 11.414], [13.069, 2.091, 12.801], [10.264, 12.798, 3.436], [10.734, 11.5, 7.501], [2.844, 13.262, 13.714], [10.943, 7.697, 12.524], [3.913, 6.751, 3.413], [10.062, 1.625, 3.279], [7.906, 10.836, 5.667], [6.046, 14.628, 4.583], [1.188, 12.825, 0.898], [11.657, 5.044, 5.616], [1.271, 7.84, 7.63], [13.721, 13.095, 11.917], [14.137, 7.876, 11.007], [6.884, 8.501, 1.974], [12.72, 10.677, 2.047], [13.903, 13.605, 14.438], [6.195, 13.043, 0.722], [12.795, 1.07, 6.286], [8.666, 7.94, 13.543], [6.676, 11.173, 12.632], [0.177, 9.768, 4.176], [4.287, 4.719, 2.028], [13.24, 4.398, 11.76], [11.77, 9.903, 9.289], [13.627, 7.367, 0.004], [2.136, 13.53, 9.881], [10.698, 8.575, 4.937], [4.831, 5.594, 8.234], [3.789, 2.234, 8.84], [11.143, 2.888, 6.737], [7.12, 4.804, 5.368]], "In": [[1.012, 3.691, 4.812], [7.931, 3.702, 9.75], [9.097, 1.549, 14.552], [14.205, 7.151, 3.835], [2.624, 7.213, 14.591], [10.632, 0.006, 9.705]], "Te": [[1.979, 6.351, 5.209], [12.263, 0.264, 3.807], [4.568, 5.254, 14.303], [14.017, 1.383, 0.385], [9.182, 9.159, 7.187], [3.637, 8.864, 1.948], [6.52, 3.536, 2.677], [6.542, 9.725, 10.519], [1.223, 14.074, 3.202], [8.444, 14.586, 2.147], [12.826, 7.189, 6.542], [11.912, 8.154, 1.992], [14.51, 0.819, 10.966], [1.391, 11.84, 11.916], [13.181, 4.272, 3.627], [6.662, 2.41, 13.501], [10.414, 3.394, 1.447], [10.7, 2.87, 9.293], [5.576, 10.695, 6.715], [6.873, 7.281, 11.788], [4.702, 0.52, 0.41], [11.827, 5.549, 13.843], [3.841, 14.453, 6.317], [4.351, 4.383, 10.569], [7.431, 5.947, 8.147], [12.726, 11.216, 4.649], [8.406, 10.359, 14.409], [7.509, 13.642, 12.626], [4.525, 11.166, 14.203], [4.704, 12.64, 9.982], [12.764, 13.882, 8.032], [8.921, 2.153, 5.624], [0.547, 10.297, 1.486], [0.451, 5.645, 8.98], [9.573, 5.999, 4.38], [0.541, 1.721, 6.689], [12.752, 9.579, 13.003], [10.963, 0.387, 12.633], [8.506, 6.53, 0.941], [2.532, 2.795, 2.508], [6.417, 1.377, 9.151], [8.957, 12.515, 9.364], [2.605, 0.868, 11.609], [11.256, 7.281, 9.953], [8.412, 4.372, 12.391], [0.646, 5.9, 1.414], [8.87, 13.268, 5.796], [14.439, 9.919, 9.308], [3.888, 7.972, 8.333], [10.817, 11.083, 11.47], [5.348, 12.33, 3.29], [4.34, 3.727, 6.488], [8.728, 10.162, 3.284], [0.919, 4.225, 12.916], [11.627, 12.531, 0.609], [2.145, 10.5, 5.672], [6.141, 7.363, 4.567], [2.299, 8.107, 11.929]]}}, "structure_relaxed_by_dft": {"cubic_cell_side_angstrom": 14.867, "positions_angstrom": {"Ge": [[2.021, 5.595, 11.161], [2.869, 12.864, 4.8], [6.134, 13.391, 7.854], [4.882, 1.409, 2.999], [5.755, 0.395, 11.518], [13.15, 2.07, 12.775], [10.406, 12.794, 3.468], [10.776, 11.811, 7.464], [3.011, 13.407, 13.713], [10.906, 7.61, 12.685], [3.867, 6.717, 3.439], [10.156, 1.599, 3.362], [7.916, 10.97, 5.673], [5.998, 14.811, 4.761], [1.283, 12.943, 0.763], [11.723, 5.153, 5.584], [1.052, 7.854, 7.761], [13.87, 13.095, 11.938], [14.076, 7.727, 11.199], [6.799, 8.659, 1.93], [12.883, 10.728, 1.947], [14.098, 13.675, 14.422], [6.201, 13.13, 0.966], [12.841, 1.195, 6.371], [8.605, 7.955, 13.725], [6.718, 11.313, 12.821], [0.329, 9.728, 3.947], [4.267, 4.659, 2.097], [13.361, 4.479, 11.865], [11.815, 9.743, 9.152], [13.801, 7.421, 14.846], [2.247, 13.591, 9.812], [10.815, 8.738, 4.865], [4.766, 5.746, 8.499], [4.48, 2.014, 8.626], [11.219, 3.046, 6.772], [7.177, 5.014, 5.515]], "In": [[0.995, 3.664, 4.863], [8.174, 4.01, 9.859], [9.27, 1.378, 14.707], [14.38, 7.145, 3.728], [2.644, 7.063, 14.66], [10.198, 0.38, 9.743]], "Te": [[1.995, 6.328, 5.28], [12.395, 0.3, 3.928], [4.49, 4.982, 14.427], [14.168, 1.338, 0.202], [9.325, 9.326, 7.132], [3.648, 8.754, 1.848], [6.502, 3.559, 2.873], [6.618, 9.752, 10.739], [1.183, 14.095, 3.099], [8.597, 14.613, 2.24], [12.879, 7.331, 6.414], [11.99, 8.212, 1.908], [14.575, 0.729, 10.886], [1.486, 11.953, 11.946], [13.314, 4.303, 3.647], [6.952, 2.564, 13.661], [10.46, 3.343, 1.491], [10.963, 3.272, 9.325], [5.621, 10.929, 6.887], [6.418, 7.584, 12.36], [4.872, 0.562, 0.481], [11.999, 5.543, 14.029], [4.027, 0.002, 6.752], [4.403, 4.516, 10.789], [7.365, 6.239, 8.328], [13.025, 11.19, 4.572], [8.529, 10.438, 14.538], [7.641, 13.744, 12.755], [4.593, 11.262, 14.443], [4.848, 12.903, 10.196], [12.466, 14.23, 8.183], [8.995, 2.28, 5.665], [0.558, 10.369, 1.255], [0.436, 5.548, 9.1], [9.634, 6.092, 4.383], [0.485, 1.699, 6.783], [12.722, 9.524, 13.042], [11.038, 0.38, 12.612], [8.296, 6.575, 1.004], [2.505, 2.713, 2.552], [7.23, 1.383, 9.31], [9.078, 12.547, 9.494], [2.454, 0.985, 11.334], [11.224, 7.191, 10.107], [8.806, 4.375, 12.526], [0.641, 5.803, 1.373], [9.079, 13.359, 5.86], [14.584, 9.732, 9.495], [3.698, 8.095, 8.506], [10.916, 11.122, 11.326], [5.243, 12.516, 3.462], [4.438, 3.845, 6.672], [8.699, 10.404, 3.232], [0.915, 4.152, 13.008], [11.827, 12.691, 0.599], [2.324, 10.25, 5.421], [6.083, 7.486, 4.573], [2.164, 8.097, 12.092]]}}, "run_times": ["melt and quench on a learned NEP in LAMMPS, and an anneal on PET-MAD-S 1.6, 6 runs (99 to 101 atoms): 1,002 to 1,349 s each on 4 vCPUs (AMD EPYC, Intel Xeon).", "r²SCAN+rVV10 relaxation in VASP, 6 runs (99 to 101 atoms): 823 to 1,856 s each on 16 vCPUs (AMD EPYC, Intel Xeon).", "r²SCAN response to a field in VASP (99 atoms): 4,479 s on 16 vCPUs (AMD EPYC).", "r²SCAN+rVV10 force constants in VASP (99 atoms): 1,533 s on 16 vCPUs (AMD EPYC).", "r²SCAN+rVV10 elastic constants in VASP, 6 runs (99 to 101 atoms): 830 to 6,635 s each on 16 vCPUs (AMD EPYC, Intel Xeon).", "HSE06 levels in VASP, 4 runs (99 to 101 atoms): 170 to 308 s each on 16 vCPUs (AMD EPYC).", "r²SCAN optical spectrum in VASP, 4 runs (99 to 101 atoms): 571 to 1,058 s each on 16 vCPUs (AMD EPYC, Intel Xeon).", "r²SCAN response to a field in VASP, with no result, 3 runs: 61 to 121 s each on 16 vCPUs (AMD EPYC, Intel Xeon)."]}